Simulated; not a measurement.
{"formula": "Ac2H2SeS", "space_group": "P-3m1", "property": "orbital make-up of the electronic states", "method": {"name": "r²SCAN, with Löwdin's projections of the states", "program": "our DFT code", "known_error": "In our tests on 61 crystals, our DFT code and VASP agreed within 0.05 eV on a centre and 1 point on a share nine times in ten, but another choice of orbitals often changes a share by 10 to 60% of itself, and typically moves a centre by 0.1 eV, or by 0.3 for an early metal's d and 0.7 for a metal's p."}, "notes": ["Our DFT code projects the states on free atoms' orbitals, made orthogonal by Löwdin's method, and our own script averages over energy, so counts and shares are approximate.", "A shell's centre is the mean energy of the middle 80% of its filled states, over all its element's atoms, and its marks are the means around their 10% and 90% points. Its count includes its share of the bonds, so a formally empty shell has one too.", "Energies are from the valence-band top, and states are counted down to −12 eV, or −17 for Ac 6d, Se 4p and S 3p. A shell may have gaps between its marks, so its centre is a mean and needn't be a level. Weight in a distant band can pull a mark far out, and the centre too.", "The shares of the highest filled and the lowest empty state are means over any states that are degenerate with them. Those within 0.3 eV can differ, since a flatter band nearby can outweigh that state.", "The rest of the states lies in shells that aren't named, such as most elements' outer s, or in no orbital, as between the atoms. Most metals' empty p shells aren't projected on, so their neighbours' counts and shares take in part of that weight.", "The d shell of Ac is wide enough to take in part of the neighbours' states, so its weight in the filled states can be too high.", "The f shell of Ac is empty in the free atom, so its count is mixed in from other states, and its weight in the filled states depends much on the projection.", "r²SCAN puts the empty f levels of Ac too low, so their share of the lowest empty states can be too high.", "These states are calculated without spin–orbit coupling, which would split Se 4p.", "The remaining notes are on the crystal's structure and ground state.", "The gap in r²SCAN is typically 20 to 30% too narrow, by our tests."], "values": {"filled_shells": {"Ac 6d": {"electrons_per_atom": 1.8, "centre_eV": null, "lower_mark_eV": null, "upper_mark_eV": -0.4}, "Ac 5f": {"electrons_per_atom": 0.4, "centre_eV": -1.42, "lower_mark_eV": -8.1, "upper_mark_eV": -0.2}, "H 1s": {"electrons_per_atom": 1.1, "centre_eV": -1.3, "lower_mark_eV": -2.9, "upper_mark_eV": -0.2}, "Se 4p": {"electrons_per_atom": 4.5, "centre_eV": -1.03, "lower_mark_eV": -2.5, "upper_mark_eV": -0.3}, "S 3p": {"electrons_per_atom": 4.6, "centre_eV": -1.41, "lower_mark_eV": -2.7, "upper_mark_eV": -0.4}}, "shares_within_0.3_eV_of_the_valence_band_top_percent": {"H 1s": 30, "Se 4p": 25, "S 3p": 18, "Ac 6d": 15, "Ac 5f": 9, "the rest": 3}, "shares_within_0.3_eV_of_the_conduction_band_bottom_percent": {"Ac 6d": 69, "Ac 5f": 16, "Se 4p": 2, "H 1s": 1, "S 3p": 1, "the rest": 11}, "shares_of_the_highest_filled_state_percent": {"Se 4p": 54, "H 1s": 24, "Ac 5f": 19, "Ac 6d": 1, "the rest": 2}, "shares_of_the_lowest_empty_state_percent": {"Ac 6d": 72, "Ac 5f": 15, "H 1s": 1, "the rest": 12}}, "structure": {"cell": {"a": 4.267, "c": 8.074}, "sites": [["Ac", "2d", "1/3", "2/3", 0.2589], ["H", "2d", "1/3", "2/3", 0.7398], ["Se", "1a", 0, 0, 0], ["S", "1b", 0, 0, 0.5]], "relaxed_in": "r²SCAN", "starting_structure": "a calculated one from the Alexandria database"}, "ground_state": {"method": "r²SCAN", "program": "our DFT code", "energy_above_hull_meV_per_atom": 1, "magnetic_order": "none"}, "notes_on_the_results": {"notes": ["Part of Ac 6d lies far down, among the s bands, which pull its lower mark down to −10.4 eV, and can pull its centre too, which comes out at −2.29 eV, so neither is given as a value."]}, "run_times": {"this_property": ["Our DFT code, r²SCAN single point with density of states (6 atoms, 147 k-points, 1,575-point k-mesh for the density of states): 55 s on 4 vCPUs (Intel Xeon)."]}}